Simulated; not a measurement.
{"series": "the passivants of one O vacancy (at O215, a vacancy of O) in a stack of amorphous Al₂O₃ on amorphous InGaZn₄O₇, by the passivant", "what_changes": "the passivant", "about": "These values are gathered from the members' own records, and the series may have further members that aren't given here. A pair of members is compared in the methods that have both. The methods disagree on it if two put it in opposite orders, each by more than any stated margin, and it's otherwise too close to tell if one is within that margin. Signs are counted likewise. A percentage is null where the mean size is within the margin. Agreement between methods doesn't show that they're right.", "quantities": [{"quantity": "the binding energy against the free atoms or radicals, in eV, with the Fermi level at mid-gap in amorphous InGaZn₄O₇", "methods_and_checks": ["Plane-wave PAW DFT, with waves that fade out about a cutoff of 510 eV and end at 561, the one k-point (¼, ¼, ¼) and 0.01 eV of Gaussian smearing. The meta-GGA r²SCAN and the screened hybrid HSE06 each relaxed all the atoms, at a fixed lattice. The learned potential PET-MAD proposed the forms. Each defect is in its lowest held charge, and a group such as OH is whole unless a note says otherwise. A layer's band edges are calculated apart, in the same functional on a k-mesh, and lined up by the potential at its inner atoms. They are the bulk material's, and lack a thin layer's confinement, though a monolayer's are those of the lone sheet. A crystal's have r²SCAN's shift from spin–orbit coupling, which nothing else has, and a glass's lie in the tails of its bands. Against 10 measured activation energies of H₂'s reaction with dangling bonds and of the H's loss, with zero-point terms, HSE06 was 0.35 eV off on average (16% of their size). That missed our marks, but beat predicting no change between like cases. The others' mean misses were: HISS 0.36 eV (17%), r²SCAN 0.39 eV (18%). At the Si and Ge of a channel, its barriers counted from H₂ in the gas were on average 0.33 eV too low (21%), and its energies to free an H atom 0.48 eV too high (18%). Some of the measured barriers count from H₂ dissolved in the oxide, which could move that first error by 0.1 eV (6%) either way. Those are all in Si, SiGe, SiC or SiO₂, and no other material's, passivant's or step's energy was checked. r²SCAN's anharmonic X–H stretches were on average 2.6% from 12 measured ones, some of them on free surfaces. That failed our check, as it did no better between like cases than predicting no change. Against 10 measured levels of dangling bonds at Si and SiC under SiO₂, HSE06 was 0.58 eV off on average (28% of the gap). That failed our check, as it did no better between like cases than predicting no change. On Si its +1/0 levels were on average 0.31 eV too low (28%), and its 0/−1 levels 0.13 eV too high (12%). On SiC those of a C adatom over a second-layer C, which may not be the measured centre, were 2.01 eV too high (62%). Against 46 measured levels of main-group defects in bulk crystals, placed in the middle of such stacks' channels, HSE06 gave a value for 43, and was 0.13 eV off on average (7% of the gap). That missed our marks, but beat predicting no change between like cases. Against 24 measured levels of transition metals placed likewise, HSE06 was 0.18 eV off on average (13% of the gap). That passed our check. Against 9 measured levels in insulators, which are less surely assigned, HSE06 gave a value for 7, and was 0.54 eV off on average (8% of the insulator's calculated gap), mostly too low. That missed our marks, but beat predicting no change between like cases. Against 36 measured valence offsets at insulators, HSE06 was 0.73 eV off on average (36% of their size), mostly too low. That missed our marks, but beat predicting no change between like cases. HSE06's isotropic hyperfine couplings were a median of 22% from 9 measured ones. That missed our marks, but beat predicting no change between like cases."], "members": [{"member": "2 F", "note": "At mid-gap HSE06 has the charge +2 when bare, and 0 with the passivant. Bare: In r²SCAN charge +2 lies 0.18 eV lower, by its relaxation alone, once the defect has moved to a site nearby, which isn't counted here. Bare: In r²SCAN charge +1 lies 0.44 eV lower, by its relaxation alone, once the defect has moved to a site nearby, which isn't counted here. With the passivant: In charge 0 the atoms ended in different forms in HSE06 and r²SCAN, so part of their difference is one of structure. With the passivant: In HSE06's charge +2 the stack's own anions have bonded to each other (O216–O228), which takes two holes. A level that makes such a bond may be the stack's own, and the search reaches it beside only some defects.", "HSE06": 6.78, "HISS": 7.23, "r²SCAN": 7.99}, {"member": "2 H", "note": "At mid-gap HSE06 has the charge +2 when bare, and +4 with the passivant. In HSE06's charge +4 the passivant has left the vacancy's neighbours, and bonds only to O228 and O77. That charge's energies and levels are those of the open vacancy with the passivant beside it. Bare: In r²SCAN charge +2 lies 0.21 eV lower, by its relaxation alone, once the defect has moved to a site nearby, which isn't counted here. Bare: In r²SCAN charge +1 lies 0.44 eV lower, by its relaxation alone, once the defect has moved to a site nearby, which isn't counted here. With the passivant: In r²SCAN charge +4 lies 0.64 eV lower, by its relaxation alone, once the defect has moved to a site nearby, which isn't counted here.", "HSE06": 5.79, "r²SCAN": 5.52}, {"member": "F", "note": "At mid-gap HSE06 has the charge +2 when bare, and +1 with the passivant. Bare: In r²SCAN charge +2 lies 0.18 eV lower, by its relaxation alone, once the defect has moved to a site nearby, which isn't counted here. Bare: In r²SCAN charge +1 lies 0.44 eV lower, by its relaxation alone, once the defect has moved to a site nearby, which isn't counted here.", "HSE06": 4.37, "HISS": 4.68, "r²SCAN": 4.95}, {"member": "H", "note": "At mid-gap HSE06 has the charge +2 when bare, and +3 with the passivant. In HSE06's charge +3 the passivant has left the vacancy's neighbours, and bonds only to O228. The vacancy has itself moved or spread, so that charge's energies and levels include a rearrangement. In HSE06's charge +2 the passivant has left the vacancy's neighbours, and bonds only to O118. That charge's energies and levels are those of the open vacancy with the passivant beside it. This site's other passivants may count from the higher form, so their energies needn't compare with these. Bare: In HSE06's charge +2 the form given has rebonded, so that the defect left the site at which it was made, or spread into the glass. A level to a charge that stayed includes that rearrangement, which needn't be undone when the carrier returns. Bare: In r²SCAN charge +1 lies 0.44 eV lower, by its relaxation alone, once the defect has moved to a site nearby, which isn't counted here. With the passivant: In HSE06 these atoms have left their sites in the clean stack, by up to 2.0 Å: in charge +3, O118. The energies and levels of such a charge include that rearrangement. With the passivant: In charge +2 the atoms ended in different forms in HSE06 and r²SCAN, so part of their difference is one of structure. With the passivant: In HSE06's charge +3 the stack has rebonded well beyond the defect, and an atom over 5 Å away has moved by over 1 Å. Its energy and levels include that rearrangement.", "HSE06": 3.63, "HISS": 3.74, "r²SCAN": 3.31}, {"member": "H and F", "note": "At mid-gap HSE06 has the charge +2 when bare, and +2 with the passivant. Bare: In r²SCAN charge +2 lies 0.18 eV lower, by its relaxation alone, once the defect has moved to a site nearby, which isn't counted here. Bare: In r²SCAN charge +1 lies 0.44 eV lower, by its relaxation alone, once the defect has moved to a site nearby, which isn't counted here. With the passivant: In charge +2 the atoms ended in different forms in HSE06 and r²SCAN, so part of their difference is one of structure.", "HSE06": 7.7, "HISS": 8.1, "r²SCAN": 8.01}, {"member": "N", "note": "At mid-gap HSE06 has the charge +2 when bare, and +1 with the passivant. In HSE06's charge +5 the passivant has left the vacancy's neighbours, and bonds only to O222 and O248. The vacancy has itself moved or spread, so that charge's energies and levels include a rearrangement, which the bare defect's may lack. In HSE06's charge +4 the passivated vacancy has moved or spread, by the test that the bare one has. Such a charge's energies and levels include that rearrangement. Bare: In r²SCAN charge +2 lies 0.21 eV lower, by its relaxation alone, once the defect has moved to a site nearby, which isn't counted here. Bare: In r²SCAN charge +1 lies 0.44 eV lower, by its relaxation alone, once the defect has moved to a site nearby, which isn't counted here. With the passivant: In HSE06 these atoms have left their sites in the clean stack, by up to 2.0 Å: in charge +5, Ga4, Zn34, O118 and O228; in charge +4, N274, Zn34, O118 and O228; in charge +3, N274; in charge 0, Ga4. The energies and levels of such a charge include that rearrangement. With the passivant: In charge 0 the atoms ended in different forms in HSE06 and r²SCAN, so part of their difference is one of structure. With the passivant: In HSE06's charge +5, +4, +3 and +2 the stack has rebonded well beyond the defect, and an atom over 5 Å away has moved by over 1 Å. Its energy and levels include that rearrangement. ", "HSE06": 2.35, "HISS": 2.33, "r²SCAN": 3.35}, {"member": "NH", "note": "At mid-gap HSE06 has the charge +2 when bare, and 0 with the passivant. In HSE06's charge +6 the group has come apart, as H275 has left it. In HSE06's charge +5 the group has come apart, as H275 has left it. In HSE06's charge +4 the group has come apart, as H275 has left it. In HSE06's charge +2 the group has come apart, as H275 has left it. In HSE06's charge +1 the group has come apart, as H275 has left it. In HSE06's charge −1 the group has come apart, as H275 has left it. In HSE06's charge −2 the group has come apart, as H275 has left it. In HSE06's charge +5 and +4 the passivated vacancy has moved or spread, by the test that the bare one has. Such a charge's energies and levels include that rearrangement. Bare: In r²SCAN charge +2 lies 0.21 eV lower, by its relaxation alone, once the defect has moved to a site nearby, which isn't counted here. Bare: In r²SCAN charge +1 lies 0.44 eV lower, by its relaxation alone, once the defect has moved to a site nearby, which isn't counted here. With the passivant: In HSE06 these atoms have left their sites in the clean stack, by up to 2.2 Å: in charge +6, +5 and +4, O222 and O228. The energies and levels of such a charge include that rearrangement. ", "HISS": 2.98}, {"member": "S", "note": "At mid-gap HSE06 has the charge +2 when bare, and +2 with the passivant. In HSE06's charge +6 the passivant has left the vacancy's neighbours, and bonds only to O115, O228 and O222. That charge's energies and levels are those of the open vacancy with the passivant beside it. Bare: In r²SCAN charge +2 lies 0.21 eV lower, by its relaxation alone, once the defect has moved to a site nearby, which isn't counted here. Bare: In r²SCAN charge +1 lies 0.44 eV lower, by its relaxation alone, once the defect has moved to a site nearby, which isn't counted here. With the passivant: In HSE06 these atoms have left their sites in the clean stack, by up to 1.7 Å: in charge +6, Ga4, O87, O115 and Al168; in charge +4, Al168. The energies and levels of such a charge include that rearrangement. With the passivant: In HSE06's charge +6, +4 and +3 the stack has rebonded well beyond the defect, and an atom over 5 Å away has moved by over 1 Å. Its energy and levels include that rearrangement. ", "HSE06": 2.23, "HISS": 2.36, "r²SCAN": 2.96}]}, {"quantity": "the energy that passivation takes up, in eV, with atoms exchanged with their elements and the Fermi level at mid-gap in amorphous InGaZn₄O₇", "methods_and_checks": ["Plane-wave PAW DFT, with waves that fade out about a cutoff of 510 eV and end at 561, the one k-point (¼, ¼, ¼) and 0.01 eV of Gaussian smearing. The meta-GGA r²SCAN and the screened hybrid HSE06 each relaxed all the atoms, at a fixed lattice. The learned potential PET-MAD proposed the forms. Each defect is in its lowest held charge, and a group such as OH is whole unless a note says otherwise. A layer's band edges are calculated apart, in the same functional on a k-mesh, and lined up by the potential at its inner atoms. They are the bulk material's, and lack a thin layer's confinement, though a monolayer's are those of the lone sheet. A crystal's have r²SCAN's shift from spin–orbit coupling, which nothing else has, and a glass's lie in the tails of its bands. Against 10 measured activation energies of H₂'s reaction with dangling bonds and of the H's loss, with zero-point terms, HSE06 was 0.35 eV off on average (16% of their size). That missed our marks, but beat predicting no change between like cases. The others' mean misses were: HISS 0.36 eV (17%), r²SCAN 0.39 eV (18%). At the Si and Ge of a channel, its barriers counted from H₂ in the gas were on average 0.33 eV too low (21%), and its energies to free an H atom 0.48 eV too high (18%). Some of the measured barriers count from H₂ dissolved in the oxide, which could move that first error by 0.1 eV (6%) either way. Those are all in Si, SiGe, SiC or SiO₂, and no other material's, passivant's or step's energy was checked. r²SCAN's anharmonic X–H stretches were on average 2.6% from 12 measured ones, some of them on free surfaces. That failed our check, as it did no better between like cases than predicting no change. Against 10 measured levels of dangling bonds at Si and SiC under SiO₂, HSE06 was 0.58 eV off on average (28% of the gap). That failed our check, as it did no better between like cases than predicting no change. On Si its +1/0 levels were on average 0.31 eV too low (28%), and its 0/−1 levels 0.13 eV too high (12%). On SiC those of a C adatom over a second-layer C, which may not be the measured centre, were 2.01 eV too high (62%). Against 46 measured levels of main-group defects in bulk crystals, placed in the middle of such stacks' channels, HSE06 gave a value for 43, and was 0.13 eV off on average (7% of the gap). That missed our marks, but beat predicting no change between like cases. Against 24 measured levels of transition metals placed likewise, HSE06 was 0.18 eV off on average (13% of the gap). That passed our check. Against 9 measured levels in insulators, which are less surely assigned, HSE06 gave a value for 7, and was 0.54 eV off on average (8% of the insulator's calculated gap), mostly too low. That missed our marks, but beat predicting no change between like cases. Against 36 measured valence offsets at insulators, HSE06 was 0.73 eV off on average (36% of their size), mostly too low. That missed our marks, but beat predicting no change between like cases. HSE06's isotropic hyperfine couplings were a median of 22% from 9 measured ones. That missed our marks, but beat predicting no change between like cases."], "members": [{"member": "2 F", "note": "At mid-gap HSE06 has the charge +2 when bare, and 0 with the passivant. Bare: In r²SCAN charge +2 lies 0.18 eV lower, by its relaxation alone, once the defect has moved to a site nearby, which isn't counted here. Bare: In r²SCAN charge +1 lies 0.44 eV lower, by its relaxation alone, once the defect has moved to a site nearby, which isn't counted here. With the passivant: In charge 0 the atoms ended in different forms in HSE06 and r²SCAN, so part of their difference is one of structure. With the passivant: In HSE06's charge +2 the stack's own anions have bonded to each other (O216–O228), which takes two holes. A level that makes such a bond may be the stack's own, and the search reaches it beside only some defects.", "HSE06": -5.23, "HISS": -5.93, "r²SCAN": -6.28}, {"member": "2 H", "note": "At mid-gap HSE06 has the charge +2 when bare, and +4 with the passivant. In HSE06's charge +4 the passivant has left the vacancy's neighbours, and bonds only to O228 and O77. That charge's energies and levels are those of the open vacancy with the passivant beside it. Bare: In r²SCAN charge +2 lies 0.21 eV lower, by its relaxation alone, once the defect has moved to a site nearby, which isn't counted here. Bare: In r²SCAN charge +1 lies 0.44 eV lower, by its relaxation alone, once the defect has moved to a site nearby, which isn't counted here. With the passivant: In r²SCAN charge +4 lies 0.64 eV lower, by its relaxation alone, once the defect has moved to a site nearby, which isn't counted here.", "r²SCAN": -0.85}, {"member": "2 N in place of 2 O beside it", "note": "At mid-gap HSE06 has the charge +2 when bare, and +3 with the passivant. Bare: In r²SCAN charge +2 lies 0.18 eV lower, by its relaxation alone, once the defect has moved to a site nearby, which isn't counted here. Bare: In r²SCAN charge +1 lies 0.44 eV lower, by its relaxation alone, once the defect has moved to a site nearby, which isn't counted here. With the passivant: In r²SCAN charge +1 lies 0.32 eV lower, by its relaxation alone, once the defect has moved to a site nearby, which isn't counted here. With the passivant: In HSE06 these atoms have left their sites in the clean stack, by up to 2.0 Å: in charge +4, +3, +2, +1 and 0, Zn38; in charge −1 and −2, Ga4. The energies and levels of such a charge include that rearrangement. ", "HSE06": 8.05, "HISS": 8.26, "r²SCAN": 8.55}, {"member": "F", "note": "At mid-gap HSE06 has the charge +2 when bare, and +1 with the passivant. Bare: In r²SCAN charge +2 lies 0.18 eV lower, by its relaxation alone, once the defect has moved to a site nearby, which isn't counted here. Bare: In r²SCAN charge +1 lies 0.44 eV lower, by its relaxation alone, once the defect has moved to a site nearby, which isn't counted here.", "HSE06": -3.59, "HISS": -4.03, "r²SCAN": -4.1}, {"member": "H", "note": "At mid-gap HSE06 has the charge +2 when bare, and +3 with the passivant. In HSE06's charge +3 the passivant has left the vacancy's neighbours, and bonds only to O228. The vacancy has itself moved or spread, so that charge's energies and levels include a rearrangement. In HSE06's charge +2 the passivant has left the vacancy's neighbours, and bonds only to O118. That charge's energies and levels are those of the open vacancy with the passivant beside it. This site's other passivants may count from the higher form, so their energies needn't compare with these. Bare: In HSE06's charge +2 the form given has rebonded, so that the defect left the site at which it was made, or spread into the glass. A level to a charge that stayed includes that rearrangement, which needn't be undone when the carrier returns. Bare: In r²SCAN charge +1 lies 0.44 eV lower, by its relaxation alone, once the defect has moved to a site nearby, which isn't counted here. With the passivant: In HSE06 these atoms have left their sites in the clean stack, by up to 2.0 Å: in charge +3, O118. The energies and levels of such a charge include that rearrangement. With the passivant: In charge +2 the atoms ended in different forms in HSE06 and r²SCAN, so part of their difference is one of structure. With the passivant: In HSE06's charge +3 the stack has rebonded well beyond the defect, and an atom over 5 Å away has moved by over 1 Å. Its energy and levels include that rearrangement.", "HSE06": -1.37, "HISS": -1.48, "r²SCAN": -0.98}, {"member": "H and F", "note": "At mid-gap HSE06 has the charge +2 when bare, and +2 with the passivant. Bare: In r²SCAN charge +2 lies 0.18 eV lower, by its relaxation alone, once the defect has moved to a site nearby, which isn't counted here. Bare: In r²SCAN charge +1 lies 0.44 eV lower, by its relaxation alone, once the defect has moved to a site nearby, which isn't counted here. With the passivant: In charge +2 the atoms ended in different forms in HSE06 and r²SCAN, so part of their difference is one of structure.", "HSE06": -4.66, "HISS": -5.19, "r²SCAN": -4.82}, {"member": "N", "note": "At mid-gap HSE06 has the charge +2 when bare, and +1 with the passivant. In HSE06's charge +5 the passivant has left the vacancy's neighbours, and bonds only to O222 and O248. The vacancy has itself moved or spread, so that charge's energies and levels include a rearrangement, which the bare defect's may lack. In HSE06's charge +4 the passivated vacancy has moved or spread, by the test that the bare one has. Such a charge's energies and levels include that rearrangement. Bare: In r²SCAN charge +2 lies 0.21 eV lower, by its relaxation alone, once the defect has moved to a site nearby, which isn't counted here. Bare: In r²SCAN charge +1 lies 0.44 eV lower, by its relaxation alone, once the defect has moved to a site nearby, which isn't counted here. With the passivant: In HSE06 these atoms have left their sites in the clean stack, by up to 2.0 Å: in charge +5, Ga4, Zn34, O118 and O228; in charge +4, N274, Zn34, O118 and O228; in charge +3, N274; in charge 0, Ga4. The energies and levels of such a charge include that rearrangement. With the passivant: In charge 0 the atoms ended in different forms in HSE06 and r²SCAN, so part of their difference is one of structure. With the passivant: In HSE06's charge +5, +4, +3 and +2 the stack has rebonded well beyond the defect, and an atom over 5 Å away has moved by over 1 Å. Its energy and levels include that rearrangement. ", "HSE06": 2.55, "HISS": 2.36, "r²SCAN": 1.44}, {"member": "NH", "note": "At mid-gap HSE06 has the charge +2 when bare, and 0 with the passivant. In HSE06's charge +6 the group has come apart, as H275 has left it. In HSE06's charge +5 the group has come apart, as H275 has left it. In HSE06's charge +4 the group has come apart, as H275 has left it. In HSE06's charge +2 the group has come apart, as H275 has left it. In HSE06's charge +1 the group has come apart, as H275 has left it. In HSE06's charge −1 the group has come apart, as H275 has left it. In HSE06's charge −2 the group has come apart, as H275 has left it. In HSE06's charge +5 and +4 the passivated vacancy has moved or spread, by the test that the bare one has. Such a charge's energies and levels include that rearrangement. Bare: In r²SCAN charge +2 lies 0.21 eV lower, by its relaxation alone, once the defect has moved to a site nearby, which isn't counted here. Bare: In r²SCAN charge +1 lies 0.44 eV lower, by its relaxation alone, once the defect has moved to a site nearby, which isn't counted here. With the passivant: In HSE06 these atoms have left their sites in the clean stack, by up to 2.2 Å: in charge +6, +5 and +4, O222 and O228. The energies and levels of such a charge include that rearrangement. ", "r²SCAN": -0.01}, {"member": "S", "note": "At mid-gap HSE06 has the charge +2 when bare, and +2 with the passivant. In HSE06's charge +6 the passivant has left the vacancy's neighbours, and bonds only to O115, O228 and O222. That charge's energies and levels are those of the open vacancy with the passivant beside it. Bare: In r²SCAN charge +2 lies 0.21 eV lower, by its relaxation alone, once the defect has moved to a site nearby, which isn't counted here. Bare: In r²SCAN charge +1 lies 0.44 eV lower, by its relaxation alone, once the defect has moved to a site nearby, which isn't counted here. With the passivant: In HSE06 these atoms have left their sites in the clean stack, by up to 1.7 Å: in charge +6, Ga4, O87, O115 and Al168; in charge +4, Al168. The energies and levels of such a charge include that rearrangement. With the passivant: In HSE06's charge +6, +4 and +3 the stack has rebonded well beyond the defect, and an atom over 5 Å away has moved by over 1 Å. Its energy and levels include that rearrangement. ", "HSE06": 0.62, "HISS": 0.34, "r²SCAN": -0.01}]}, {"quantity": "the level +2/+1 with the passivant, in eV over the valence edge of amorphous InGaZn₄O₇"}, {"quantity": "the level +2/0 with the passivant, in eV over the valence edge of amorphous InGaZn₄O₇"}, {"quantity": "the level +1/0 with the passivant, in eV over the valence edge of amorphous InGaZn₄O₇"}, {"quantity": "the level +4/+2 with the passivant, in eV over the valence edge of amorphous InGaZn₄O₇"}, {"quantity": "the level +4/+3 with the passivant, in eV over the valence edge of amorphous InGaZn₄O₇"}, {"quantity": "the level +3/+2 with the passivant, in eV over the valence edge of amorphous InGaZn₄O₇"}, {"quantity": "the level 0/−1 with the passivant, in eV over the valence edge of amorphous InGaZn₄O₇"}, {"quantity": "the level 0/−2 with the passivant, in eV over the valence edge of amorphous InGaZn₄O₇"}, {"quantity": "the level −1/−2 with the passivant, in eV over the valence edge of amorphous InGaZn₄O₇"}, {"quantity": "the level +5/+4 with the passivant, in eV over the valence edge of amorphous InGaZn₄O₇"}]}